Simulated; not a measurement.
{"formula": "K4PbU3O12", "space_group": "Im-3m", "property": "electric field gradients and quadrupole couplings", "method": {"name": "r²SCAN", "program": "dft", "known_error": "In our tests on 74 crystals, 83 quadrupole couplings of various elements lay typically 10% from the measured ones, and within 25% four times in five, though small ones can be far off."}, "notes": ["The gradients are for atoms at rest. Vzz is the tensor's principal value of largest size. A coupling is the size of eQVzz/h, for the isotope's tabulated quadrupole moment Q (Stone, IAEA, INDC(NDS)-0833, 2021). A site's number counts its element's sites in the structure's order. The gradients are calculated with harder PAW data than usual, which can change the gradients at elements other than U by about a tenth.", "Spin–orbit coupling is left out, which can move the gradients at and beside Pb and U. In our tests it moved some heavy elements' by next to nothing, and Bi's in Bi₂Se₃ by over half.", "The remaining notes are on the crystal's structure and ground state.", "Where empty 5f levels set the gap, that in r²SCAN can be far narrower than a hybrid functional's, and we haven't tested it against measurement.", "With spin–orbit coupling a gap in r²SCAN is usually too narrow, so it needn't be nearer the real one than the gap without."], "structure": {"cell": {"a": 8.721}, "sites": [["K", "8c", 0.25, 0.25, 0.25], ["Pb", "2a", 0, 0, 0], ["U", "6b", 0, 0.5, 0.5], ["O", "12d", 0.25, 0, 0.5], ["O", "12e", 0.279, 0, 0]], "relaxed_in": "r²SCAN", "starting_structure": "a calculated one from the Alexandria database"}, "values": {"sites": {"K": {"Vzz_1e21_V_per_m2": 0.84, "asymmetry": 0.0, "isotope": "39K", "quadrupole_coupling_size_MHz": 1.22, "highest_NQR_line_MHz": 0.61}, "Pb": {"Vzz_1e21_V_per_m2": 0.0}, "U": {"Vzz_1e21_V_per_m2": 36.7, "asymmetry": 0.0, "Vzz_axis": "along ⟨100⟩ (towards a neighbouring O)"}, "O1": {"Vzz_1e21_V_per_m2": 2.16, "asymmetry": 0.0, "isotope": "17O", "quadrupole_coupling_size_MHz": 1.34, "highest_NQR_line_MHz": 0.401}, "O2": {"Vzz_1e21_V_per_m2": 2.89, "asymmetry": 0.0, "isotope": "17O", "quadrupole_coupling_size_MHz": 1.79, "highest_NQR_line_MHz": 0.536}}}, "ground_state": {"method": "r²SCAN", "program": "dft", "energy_above_hull_meV_per_atom": 3, "magnetic_order": "none"}, "notes_on_the_results": {"notes": ["Among the atoms of U, Vzz lies along 3 different directions."]}, "run_times": {"this_property": ["r²SCAN single point with electric field gradients (20 atoms, 5×5×5 k-mesh, 800 eV cutoff): 79 s on 4 vCPUs (Intel Xeon)."]}}